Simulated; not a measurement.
{"formula": "ScPd12Sn3", "space_group": "P4/mmm", "property": "Mössbauer parameters", "of": {"nucleus": "119Sn"}, "method": {"name": "r²SCAN", "program": "dft", "known_error": "In our tests its isomer shifts missed 27 measured ones by 0.12 mm/s on average, and its splittings were typically a quarter off, and too large for tin(II)."}, "notes": ["The parameters are for atoms at rest. Velocities are for the γ ray of 23.87 keV. The splitting has the sign of eQVzz, for the excited level's tabulated quadrupole moment Q of −132 mb (Stone, IAEA, INDC(NDS)-0833, 2021). A site's number counts its element's sites in the structure's order.", "The isomer shift is against CaSnO₃ or SnO₂, from the density at the nucleus by a straight line that is fitted to the measured shifts of 27 sites. How well it ranks similar crystals hasn't been tested.", "Spin–orbit coupling is left out, which can move the gradients at and beside Sn. In our tests it moved some heavy elements' by next to nothing, and Bi's in Bi₂Se₃ by over half."], "structure": {"cell": {"a": 4.001, "c": 15.936}, "sites": [["Sc", "1a", 0, 0, 0], ["Pd", "1c", 0.5, 0.5, 0], ["Pd", "1d", 0.5, 0.5, 0.5], ["Pd", "2h", 0.5, 0.5, 0.2497], ["Pd", "4i", 0, 0.5, 0.1243], ["Pd", "4i", 0, 0.5, 0.3745], ["Sn", "1b", 0, 0, 0.5], ["Sn", "2g", 0, 0, 0.2491]], "relaxed_in": "r²SCAN", "starting_structure": "a calculated one from the Alexandria database"}, "values": {"sites": {"Sn1": {"isomer_shift_mm_per_s": 1.69, "quadrupole_splitting_mm_per_s": -0.01, "Vzz_1e21_V_per_m2": 0.086, "asymmetry": 0, "Vzz_axis": "along c"}, "Sn2": {"isomer_shift_mm_per_s": 1.74, "quadrupole_splitting_mm_per_s": 0.02, "Vzz_1e21_V_per_m2": -0.24, "asymmetry": 0, "Vzz_axis": "along c"}}, "mean_isomer_shift_mm_per_s": 1.72}, "ground_state": {"method": "r²SCAN", "program": "dft", "energy_above_hull_meV_per_atom": 0, "magnetic_order": "none"}, "notes_on_the_results": {"notes": ["By Löwdin's projections, Sn1's valence shell holds 1.42 s and 2.47 p electrons, of which the p orbital along the axis of Vzz holds 0.82 electrons, and the two across it 0.82 each on average; Sn2's valence shell holds 1.44 s and 2.47 p electrons, of which the p orbital along the axis of Vzz holds 0.83 electrons, and the two across it 0.82 each on average. These counts move charge from anions to cations, so they compare only between sites with like neighbours, and to about 0.03 electron. In our tests an imbalance of under 0.2 electron followed the gradient poorly. In a few test crystals an s electron was worth about +3.6 mm/s of shift, and a p electron −0.4."]}, "run_times": {"this_property": ["r²SCAN single point with electric field gradients (16 atoms, 726 k-points): 26 s on 16 vCPUs (Intel Xeon).", "r²SCAN single point with electric field gradients (16 atoms, 324 k-points): 39 s on 4 vCPUs (Intel Xeon).", "r²SCAN single point (16 atoms, 864 k-points): 24 s on 16 vCPUs (AMD EPYC).", "Together these used 16 vCPU-minutes."]}}